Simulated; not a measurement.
{"formula": "Sc3RuRh2Ge3", "space_group": "Amm2", "property": "surface energy and work function", "of": {"face": "(0 1 1)", "terminations": ["Rh, with Ge at 0.51 Å beneath it as cut", "ScRhGe, with Ru at 1.42 Å beneath it as cut"]}, "method": {"name": "r²SCAN on a slab", "program": "dft", "known_error": "In our r²SCAN tests, work functions were 0.2 eV too low on average and up to 0.7 (37 faces of 16 crystals), and five elements' mean surface energies within 21% of measurement; compounds' are untested."}, "notes": ["The surface stress is rough: in our test on one face of a metal, it went from 0.8 to 1.9 N/m with the mesh and the thickness.", "The slab's two sides differ, so its energy and stress are their means, and any pair of numbers is in the order of the terminations.", "The slab is bare and stoichiometric. A learned potential (PET-OMat) chose its cut and starting positions, from which r²SCAN relaxed it, with its middle held. A reconstruction may have been missed, and no other thickness was tried."], "structure": {"cell": {"a": 3.73, "b": 11.643, "c": 6.771}, "sites": [["Sc", "2a", 0, 0, 0], ["Sc", "4d", 0, 0.2057, 0.3757], ["Ru", "2b", 0.5, 0, 0.341], ["Rh", "4e", 0.5, 0.123, 0.7075], ["Ge", "2a", 0, 0, 0.5847], ["Ge", "4e", 0.5, 0.1667, 0.084]], "relaxed_in": "r²SCAN", "starting_structure": "a calculated one from the Open Quantum Materials Database", "slab": {"atoms": 27, "thickness_A": 17.6, "surface_cell": {"a": 3.73, "b": 6.73, "gamma": 90.0}}}, "values": {"mean_surface_energy_J_per_m2": 2.09, "work_function_eV": [4.42, 3.76], "mean_tensile_surface_stress_averaged_over_directions_N_per_m": 1.6, "outer_atoms_move_out_from_slab_middle_A": [{"Rh": -0.28}, {"Sc": -0.02, "Rh": -0.23, "Ge": -0.03}]}, "ground_state": {"method": "r²SCAN", "program": "dft", "energy_above_hull_meV_per_atom": 3, "magnetic_order": "none"}, "notes_on_the_results": {"notes": ["The cut breaks 15.9 Sc–Rh (3.07 Å), 11.9 Rh–Ge (2.49 to 2.60 Å), 11.9 Sc–Ge (2.77 to 2.81 Å), 8.0 Sc–Sc (3.53 to 3.54 Å), 4.0 Rh–Rh (2.86 Å) and 4.0 Ru–Rh (2.86 Å) bonds per nm², for the two new faces together.", "Another cut of this face gives 2.04 J/m², as the mean of its two sides."]}, "run_times": {"this_property": ["The learned potential PET-OMat, first guess at the structure, which DFT may not use (9 atoms): 9 s on 4 vCPUs (Intel Xeon).", "The learned potential PET-OMat, screening and relaxations of candidate slabs, 3 runs (at most 112 atoms): from 73 s (1 face) to 4.8 min (12 faces) on 16 vCPUs, summing to 7.3 min.", "r²SCAN relaxation in a fixed cell, 4 runs (cell with vacuum): from 69 s (27 atoms, 60 k-points, 7 steps) to 5.1 min (54 atoms, 30 k-points, 7 steps) on 16 vCPUs (Intel Xeon), summing to 12 min.", "r²SCAN single point, 8 runs: from 37 s (9 atoms, 1,620 k-points) to 5.0 min (54 atoms, 72 k-points, cell with vacuum) on 16 vCPUs (Intel Xeon), summing to 16 min.", "Together these used 9.5 vCPU-hours.", "These runs were for 4 cuts of its faces together."]}}